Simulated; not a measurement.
{"series": "infrared bands: recombinative desorption, as the reaction changes (crystal: Si; face: (001)-2×1; cover of the other sites: none; site: neighbouring atoms of two dimers in one row; site's atoms: Ge and Ge)", "what_changes": "the reaction", "about": "These values are gathered from the members' own records, and the series may have further members that aren't given here. A pair of members is compared in the methods that have both. The methods disagree on it if two put it in opposite orders, each by more than any stated margin, and it's otherwise too close to tell if one is within that margin. Signs are counted likewise. A percentage is null where the mean size is within the margin. Agreement between methods doesn't show that they're right.", "quantities": [{"quantity": "the harmonic wavenumber of the mean A–H stretch of AH, before the step, in cm⁻¹", "methods_and_checks": ["Plane-wave PAW DFT on slabs in VASP 6.6.1, with each method's force constants at its own minimum, for the atoms around the named group alone. In the quantity's name, M stands for an added group's central atom, A for one of the face's own atoms other than C, N, O or a chalcogen, and Hal for a halogen. A mean is over r²SCAN+rVV10's modes of that motion, by our code's assignment, whatever their phase or intensity, so neither it nor a highest mode need be where a member's band peaks. The other methods' modes are matched to those. Anharmonicity, which these values lack, lowers a stretch of H by about 4%, or more if it's hydrogen-bonded. Against 31 measured bands of groups on semiconductors, r²SCAN+rVV10's wavenumbers (with anharmonicity for stretches of H, and otherwise harmonic) are a median 0.6% off, or 12 cm⁻¹, with 12 too high. 30 are within 6%, and the worst is 7% off. Of 23 differences of 20 cm⁻¹ or more between like bands, 23 have the right sign, and their median error is 30%. That passed our marks, which were a median of 2.5%, nine in ten within 6%, four signs in five, and differences to 50%."], "members": [{"member": "Cl* + H* → HCl(g), at neighbouring atoms of two dimers in one row (Ge–Cl and Ge–H)", "note": "Here it's the mean Ge–H stretch of GeH on three Si.", "r²SCAN+rVV10": 2107.0, "rev-vdW-DF2": 2012.0, "PBEsol": 2038.0}, {"member": "H* + H* → H₂(g), at neighbouring atoms of two dimers in one row (Ge–H and Ge–H)", "note": "Here it's the mean Ge–H stretch of GeH on three Si.", "r²SCAN+rVV10": 2074.0, "rev-vdW-DF2": 1981.0, "PBEsol": 2009.0}], "agreement": {"margin": 10.0, "all methods": {"on_each_member's_sign": {"agree": 2, "disagree": 0}, "on_each_pair's_order": {"agree": 1, "disagree": 0}}, "rev-vdW-DF2 against r²SCAN+rVV10": {"on_each_member's_sign": {"agree": 2, "disagree": 0}, "on_each_pair's_order": {"agree": 1, "disagree": 0}, "mean_difference": -94.0, "mean_absolute_difference_as_percent_of_the_mean_size": 4.5, "mean_absolute_difference_in_changes_between_members_as_percent_of_their_mean_size": 6.1}, "PBEsol against r²SCAN+rVV10": {"on_each_member's_sign": {"agree": 2, "disagree": 0}, "on_each_pair's_order": {"agree": 1, "disagree": 0}, "mean_difference": -67.0, "mean_absolute_difference_as_percent_of_the_mean_size": 3.2, "mean_absolute_difference_in_changes_between_members_as_percent_of_their_mean_size": 12.1}}}]}